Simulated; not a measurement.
{"property": "segregation of a dopant, solute or vacancy to a planar fault", "host": "Re", "host_structure": "hcp", "fault": "I2 stacking fault on (0 0 0 1)", "guest": "Ta on a site of Re", "series": ["Guests on sites of Re at the I2 stacking fault on (0 0 0 1) in hcp Re"], "definition": "A segregation energy is that of the cell with the guest at a site, less that with it at the reference, 12.3 Å from the fault's middle. A negative one means that the fault binds the guest.", "method": "r²SCAN, with plane waves and PAW, in a fixed periodic cell of 144 sites, in which the faults lie 27 Å apart and the guest 9.6 Å from its images. The learned potential PET-MAD, which knows no charge, relaxed 15 starts, with the guest or its neighbours pushed off each site. r²SCAN relaxed every atom, from each ideal site, keeping each start's symmetry. The plane waves faded out smoothly about a cutoff of 420 eV, with Gaussian smearing of 0.2 eV, and energies are taken to zero width. It was relaxed on 4×4×1 k-points, and its energy is on 7×7×2. The DFT code's search for lower electronic states ran on each final structure, on the coarser mesh, and included magnetic ones. PBEsol and RPBE repeated the main sites as single points on r²SCAN's structures, at 330 and 330 eV. The structures were scaled by 0.997 for PBEsol and 1.009 for RPBE, which brings the pure host to that functional's own volume. There is no spin–orbit coupling, and no vibration or temperature. Neighbours are listed out to 3.34 Å, or to 1.22 times the nearest one's distance if that is more.", "known_errors": "No segregation energy has been checked directly. The changes that they imply in an intrinsic fault's energy missed their check against four measured alloys of Cu and Ag, with 5 to 10% of solute: all fell, as measured, but the median error was 75% (8 mJ/m²), and the three of Cu fell too far. Wider or longer cells, or denser k-meshes, moved the energies of ten substitutional solutes in nonmagnetic elemental metals by 0.005 eV (5%) on average, and at most by 0.02. Larger cells weren't tried in compounds. A search with three times the starts and no symmetry changed one of 13 cases drawn at random, none of them an interstitial, by over 0.01 eV. That was Ni in TiN, by 0.06, which can leave its site in several directions. A metal's expansion is an estimate, corrected by the finer mesh's stress and a guessed stiffness, and can differ by 0.05 Å from its relaxed structure's.", "segregation_energy_on_the_site_nearest_the_fault's_middle_eV": {"r2SCAN": -0.488, "PBEsol": -0.434, "RPBE": -0.43}, "agreement": "The methods agree on the sign. They span 0.058, or 13% of their mean size.", "sites": [{"height_ang": -1.11, "segregation_energy_eV": {"r2SCAN": -0.488, "PBEsol": -0.434, "RPBE": -0.43}, "r2SCAN": {"without_the_guest": {"stacking": "cubic", "neighbours_ang": "3 Re at 2.731, 9 Re at 2.759", "bader_charge_e": -0.03}, "neighbours_ang": "3 Re at 2.789, 6 Re at 2.824, 3 Re at 2.846", "move_off_the_site_ang": 0.05, "bader_charge_e": 1.23, "segregation_on_the_coarser_mesh_eV": -0.47}}, {"height_ang": -3.36, "segregation_energy_eV": {"r2SCAN": -0.214, "PBEsol": -0.183, "RPBE": -0.184}, "r2SCAN": {"without_the_guest": {"stacking": "hexagonal", "neighbours_ang": "3 Re at 2.728, 9 Re at 2.759", "bader_charge_e": 0.03}, "neighbours_ang": "6 Re at 2.796, 3 Re at 2.806, 1 Re at 2.838, 2 Re at 2.844", "move_off_the_site_ang": 0.05, "bader_charge_e": 1.27, "segregation_on_the_coarser_mesh_eV": -0.212}}, {"height_ang": -5.58, "segregation_energy_eV": {"r2SCAN": 0.027}, "r2SCAN": {"without_the_guest": {"stacking": "hexagonal", "neighbours_ang": "3 Re at 2.728, 3 Re at 2.749, 6 Re at 2.759", "bader_charge_e": 0.0}, "neighbours_ang": "1 Re at 2.786, 4 Re at 2.794, 4 Re at 2.800, 1 Re at 2.815, 2 Re at 2.825", "move_off_the_site_ang": 0.04, "bader_charge_e": 1.24, "segregation_on_the_coarser_mesh_eV": 0.042}}, {"height_ang": -10.04, "segregation_energy_eV": {"r2SCAN": 0.012}, "r2SCAN": {"without_the_guest": {"stacking": "hexagonal", "neighbours_ang": "3 Re at 2.735, 3 Re at 2.747, 6 Re at 2.759", "bader_charge_e": 0.0}, "neighbours_ang": "4 Re at 2.795, 3 Re at 2.801, 3 Re at 2.812, 2 Re at 2.822", "move_off_the_site_ang": 0.02, "bader_charge_e": 1.24, "segregation_on_the_coarser_mesh_eV": 0.013}}, {"height_ang": -12.28, "role": "the reference", "stands_at_eV": 0.0, "r2SCAN": {"without_the_guest": {"stacking": "hexagonal", "neighbours_ang": "3 Re at 2.735, 3 Re at 2.747, 6 Re at 2.759", "bader_charge_e": 0.0}, "neighbours_ang": "4 Re at 2.794, 2 Re at 2.800, 1 Re at 2.805, 3 Re at 2.813, 2 Re at 2.821", "move_off_the_site_ang": 0.01, "bader_charge_e": 1.24}}], "change_in_the_fault's_energy_for_each_percent_of_those_sites_mJ_per_m2": {"about": "It's an estimate for dilute guests spread at random, with no segregation. One part sums the energies on the 6 atomic planes of Re nearest the fault, and is uncertain by about 1.8, from the reference alone. The other is from the clean fault's energies in the DFT code under biaxial strains of ±2%, as each per cent changes the lattice by +0.082%, taken as alike along all axes.", "r2SCAN": -33.1, "its_parts": {"from_the_sites": -32.8, "from_the_lattice": -0.3}}, "relaxation_volume_at_the_reference_from_the_cell's_pressure_r2SCAN_ang3": 3.6, "clean_fault_r2SCAN": {"energy_mJ_per_m2": 201, "expansion_along_the_normal_ang": 0.01, "volume_for_each_site_ang3": 14.71}, "perfect_crystal_r2SCAN": {"space_group": "P6_3/mmc (194)", "unstrained_cell_to_which_the_indices_refer": {"a_ang": 2.759, "b_ang": 2.759, "c_ang": 4.461, "alpha": 90.0, "beta": 90.0, "gamma": 120.0}, "bulk_modulus_at_fixed_shape_and_sites_GPa": 387}, "structures_r2SCAN": {"about": "The atoms are those nearest the guest, in Å from it, with z along the fault's normal.", "cell_ang": [[8.276, -4.778, 0.0], [0.0, 9.557, 0.0], [-1.379, -0.796, 26.776]], "at_a_height_of_-1.11_ang": ["Ta 0.000 0.000 0.000", "Re 0.002 -1.646 2.251", "Re -1.425 0.825 2.251", "Re 1.428 0.824 2.251", "Re 1.403 -2.449 -0.058", "Re -1.419 2.439 -0.058", "Re 1.421 2.440 -0.059", "Re 2.823 0.011 -0.059", "Re -1.403 -2.450 -0.058", "Re -2.823 0.010 -0.058", "Re -1.391 -0.803 -2.348", "Re 0.003 1.611 -2.348", "Re 1.397 -0.803 -2.348", "Re -2.713 -1.567 2.144", "Re 2.718 -1.568 2.146", "Re 0.002 3.138 2.146", "Re 0.003 -3.158 -2.290", "Re -2.733 1.581 -2.290", "Re 2.739 1.581 -2.292", "Re 0.000 0.000 -4.524", "Re -0.001 1.589 4.434", "Re 1.376 -0.796 4.434", "Re -1.379 -0.796 4.434", "Re 1.376 -4.011 2.182", "Re -2.786 3.197 2.182", "Re -1.375 -4.013 2.182", "Re -4.162 0.816 2.182", "Re -4.133 -2.386 -0.045", "Re 0.000 4.773 -0.045", "Re 4.134 -2.386 -0.045"], "at_the_reference": ["Ta 0.000 0.000 0.000", "Re 1.397 2.419 -0.008", "Re 2.793 0.000 -0.008", "Re 1.388 -2.428 -0.009", "Re -1.408 2.416 -0.009", "Re -1.400 -2.425 -0.008", "Re -2.800 0.000 -0.008", "Re 1.387 0.801 2.303", "Re 1.385 0.800 -2.312", "Re -0.015 -1.620 2.301", "Re -1.411 0.797 2.301", "Re -0.015 -1.618 -2.311", "Re -1.409 0.796 -2.311", "Re 2.727 -1.589 2.207", "Re -0.013 3.156 2.207", "Re 2.728 -1.589 -2.220", "Re -0.012 3.157 -2.220", "Re -2.756 -1.591 2.212", "Re -2.755 -1.591 -2.224", "Re -0.009 -0.005 4.474", "Re -0.008 -0.004 -4.492", "Re -0.008 4.773 -0.006", "Re 4.130 -2.393 -0.006", "Re 4.134 2.387 -0.007", "Re 2.762 3.183 -2.247", "Re 4.137 0.801 -2.247", "Re 1.362 -4.003 2.236", "Re -2.786 3.181 2.236", "Re 1.362 -4.003 -2.247", "Re -2.786 3.181 -2.247"]}, "run_times": ["r²SCAN relaxation of the perfect crystal, in the DFT code (2 atoms): 23 s on 8 vCPUs (AMD EPYC).", "r²SCAN relaxation of a fault, with single points of it and of the perfect crystal, in the DFT code (12 atoms): 305 s on 16 vCPUs (AMD EPYC).", "a search of a guest's sites and forms on the learned potential PET-MAD (144 atoms): 53 s on 16 vCPUs (Intel Xeon).", "r²SCAN runs of the wide cell without a guest, in the DFT code, 2 runs (144 atoms): 228 to 672 s each on 16 vCPUs (AMD EPYC, AMD EPYC 9755).", "r²SCAN relaxation and single point of a guest at one site, in the DFT code, 5 runs (144 atoms): 3,255 to 4,829 s each on 16 vCPUs (Intel Xeon, Intel Xeon 6975P-C).", "PBEsol search for the perfect crystal's volume, in the DFT code (2 atoms): 11 s on 8 vCPUs (AMD EPYC).", "PBEsol single points on r²SCAN's structures, in the DFT code, 3 runs (144 atoms): 1,207 to 1,422 s each on 16 vCPUs (AMD EPYC, AMD EPYC 9755, Intel Xeon).", "RPBE search for the perfect crystal's volume, in the DFT code (2 atoms): 14 s on 8 vCPUs (AMD EPYC).", "RPBE single points on r²SCAN's structures, in the DFT code, 3 runs (144 atoms): 673 to 2,320 s each on 16 vCPUs (AMD EPYC, Intel Xeon)."]}